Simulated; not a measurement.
{"formula": "Ru2VGe", "space_group": "Fm-3m", "property": "relaxed structure and ground state", "method": {"name": "r²SCAN", "program": "VASP 6.6.1", "in_general": "The crystal is relaxed with density functional theory in VASP, a plane-wave PAW code, using r²SCAN, a meta-GGA functional, with spin. DFT starts from a learned potential's guess (PET-MAD or PET-OMat) where that lies near the starting structure, and from the starting structure too where the guess goes far. A few collinear magnetic orders are tried wherever a moment survives, and the relaxation keeps the starting symmetry unless such an order lowers it. All this is at 0 K, for perfectly ordered crystals, without zero-point energy, spin–orbit coupling, a Hubbard U or long-range dispersion forces. VASP gives the energies, forces and stresses, and our own optimiser moves the atoms and the cell, with the stress corrected for the finite cutoff.", "caveats": ["In our tests r²SCAN made most magnetic metals' net moments too large, a few by over half. A weak moment can be several times too large, and even a large one may not be real."]}, "notes": ["In our tests r²SCAN made most magnetic metals' net moments too large, a few by over half. A weak moment can be several times too large, and even a large one may not be real."], "caution": "Some of these results are doubtful; see the notes after them.", "structure": {"cell": {"a": 5.983}, "sites": [["Ru", "8c", 0.25, 0.25, 0.25], ["V", "4a", 0, 0, 0], ["Ge", "4b", 0.5, 0.5, 0.5]], "relaxed_in": "r²SCAN", "starting_structure": "a calculated one from the Materials Project", "before_relaxation": {"space_group": "Fm-3m", "cell": {"a": 5.99}, "sites": [["Ru", "8c", 0.25, 0.25, 0.25], ["V", "4a", 0, 0, 0], ["Ge", "4b", 0.5, 0.5, 0.5]]}}, "values": {"volume_Å3_per_atom": 13.39, "density_g_per_cm3": 10.1, "formation_energy_eV_per_atom": -0.423, "cohesive_energy_eV_per_atom": 5.7, "band_gap_eV": 0.0, "magnetic_order": "ferromagnetic", "net_spin_moment_μB_per_formula_unit": 1.0, "largest_atomic_spin_moment_μB": 1.04}, "notes_on_the_results": {"notes": ["Relaxed Ru₂VGe: space group Fm-3m, 4 atoms in the primitive cell, 13.39 Å³ per atom, 10.10 g/cm³", "Neighbours: Ru has 4 Ge at 2.59 Å, 4 V at 2.59 Å and 6 Ru at 2.99 Å. V has 8 Ru at 2.59 Å and 6 Ge at 2.99 Å. Ge has 8 Ru at 2.59 Å and 6 V at 2.99 Å.", "Formation energy: −0.423 eV per atom, from hcp Ru (space group P6_3/mmc), bcc V (space group Im-3m) and Ge (space group Fd-3m).", "Cohesive energy: 5.70 eV per atom, from free atoms. The elements' own are Ru 6.29, V 4.65, Ge 3.87. These all leave out spin–orbit coupling, which usually lowers a free atom's energy more than a bound one's, and so would probably lower the crystal's cohesive energy by up to about 0.14 eV per atom.", "Magnetism: undecided, since the lowest states are too close to rank with confidence. One has opposed spins and no net moment, and the results here are for another, which is ferromagnetic, with a net moment of 1.00 μB per formula unit (μ₀M = 0.218 T). The moments within atomic spheres, whose radii are about 0.4 of each atom's shortest bond and so grow with it, are Ru −0.08, V 1.04 μB.", "This is the lowest state found from five collinear starts. On the structure relaxed from parallel spins, rougher runs with fewer k-points give the states these energies in meV per V, by the share of V–V pairs that are opposed: parallel, 0; 2/3 at 4.23 Å and none at 5.98 Å, +0.8; 2/3 at 4.23 Å and 1/3 at 5.98 Å, +11.3; half at 4.23 Å and all at 5.98 Å, +45. With each relaxed and with the full k-points, the best other state lies 2.6 meV per V higher. The list leaves out the state without moments, which lies at +233.", "Band gap (r²SCAN): none, so it is a metal. The density of states at the Fermi level, averaged over about 0.1 eV, is 0.66 per eV per atom. Its spin polarisation is 98%, in favour of the majority spin. It isn't a half-metal: the minority spin has a gap of 0.30 eV, but the Fermi level lies 0.14 eV below it."]}, "run_times": {"this_calculation": ["The learned potential PET-OMat, first guess at the structure, which DFT may not use (4 atoms): 8 s on 4 vCPUs (Intel Xeon).", "VASP, r²SCAN single point, 7 runs (light settings): from 26 s (4 atoms, 432 k-points) to 26 min (16 atoms, 128 k-points, spin-polarised) on 4 vCPUs (Intel Xeon), summing to 36 min.", "VASP, r²SCAN single point (8 atoms, 1,372 k-points, spin-polarised): 9.6 min on 16 vCPUs (AMD EPYC).", "The learned potential PET-OMat, finite-difference Hessian to precondition DFT's relaxation, 3 runs: from 7 s (4 atoms) to 10 s (8 atoms) on 4 vCPUs (AMD EPYC), summing to 26 s.", "VASP, r²SCAN relaxation (4 atoms, 7×7×7 k-mesh, spin-polarised, 2 steps): 1.7 min on 4 vCPUs (Intel Xeon).", "VASP, r²SCAN relaxation, 3 runs (spin-polarised): from 2.4 min (4 atoms, 14×14×14 k-mesh, 2 steps) to 20 min (8 atoms, 1,372 k-points, 3 steps) on 16 vCPUs (Intel Xeon), summing to 25 min.", "VASP, r²SCAN single point with band energies (4 atoms, 14×14×14 k-mesh, bands at 91 k-points, spin-polarised): 2.3 min on 16 vCPUs (AMD EPYC).", "Together these used 12 vCPU-hours."]}}